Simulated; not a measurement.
{"formula": "CsRbTiTe3", "space_group": "C2/m", "property": "refractive index and optical absorption", "method": {"name": "r²SCAN+rVV10 by independent particles, moved to HSE06's gap, without excitons, local fields, phonons or spin–orbit coupling", "program": "dft", "known_error": "In our tests on 54 crystals with direct gaps over 1.2 eV, it missed the refractive index measured below the gap by 3% on average, while Abbe numbers were about a quarter too high, and absorption near the edge was often only half the measured."}, "notes": ["If p, d or f levels of Te form a band edge, spin–orbit coupling mixes them, which can brighten a weak or forbidden transition, though not one that parity forbids, and can shrink the spread between polarisations.", "The onsets share the error of HSE06's gap. In our tests on 150 semiconductors to which it gave 1 to 4 eV, HSE06 missed the measured gap by 0.3 eV on average, and was up to about 1 eV too narrow in ionic ones.", "The remaining notes are on the crystal's structure and ground state.", "Without spin–orbit coupling, a narrow gap in r²SCAN+rVV10 of a compound of Sb, Te, Hg or Tl can be too wide as well as too narrow."], "caution": "Some of these results are doubtful; see the notes after them.", "structure": {"cell": {"a": 14.81, "b": 7.736, "c": 10.811, "beta": 123.57}, "sites": [["Cs", "4i", 0.1954, 0, 0.8273], ["Rb", "4i", 0.41, 0, 0.6358], ["Ti", "4i", 0.1177, 0, 0.1833], ["Te", "4g", 0, 0.2579, 0], ["Te", "4i", 0.1145, 0, 0.4161], ["Te", "4i", 0.3105, 0, 0.2439]], "relaxed_in": "r²SCAN+rVV10", "starting_structure": "a guess, made by putting other elements into another crystal's structure, and relaxing or resizing it with learned potentials"}, "values": {"refractive_index_at_long_wavelengths": 2.33, "electronic_permittivity": 5.44, "refractive_index_at_589_nm": 2.76, "refractive_index_at_589_nm_by_polarisation": {"along b": 2.19, "at 20° from a": 2.75, "at 54° from c": 3.25}, "birefringence_at_long_wavelengths": 0.231, "birefringence_at_589_nm": 1.066, "abbe_number": null, "onset_of_direct_absorption_at_1_per_μm_eV": 1.72, "onset_above_band_gap_eV": 0.27, "onset_of_direct_absorption_at_10_per_μm_eV": 2.42, "direct_absorption_at_589_nm_per_μm": 4.2, "efficiency_of_an_ideal_solar_cell_0.5_μm_thick_by_direct_absorption_percent": 24.7}, "ground_state": {"method": "r²SCAN+rVV10", "program": "dft", "energy_above_hull_meV_per_atom": 18, "magnetic_order": "none"}, "notes_on_the_results": {"notes": ["Every transition is moved up by 0.57 eV, which makes the least direct gap 1.44 eV, as in HSE06. That is also its band gap.", "The transition across r²SCAN+rVV10's least direct gap, at Γ, is forbidden or nearly so: its Kane energy 2|p|²/m is under 0.01 eV. The first transition at that point whose mean Kane energy is 1 eV or more lies 1.69 eV higher.", "Some polarisation reaches 1 per μm at 1.63 eV, and at 2.38 eV all of them do, a spread of 0.75 eV. The first polarisation lies along b and the last at 19° from a, 90° apart. In between, the strongest absorption falls back to 1.3 per μm, at 1.69 eV.", "Up to 8 eV, the mean ε₂, smoothed by 0.1 eV, has peaks of 8.7 at 3.1 eV, 5.5 at 4.3 eV and 4.7 at 7.3 eV.", "Light of 589 nm lies above the direct gap, so the index there is the real part of a complex one, which we haven't tested and which can change fast with the wavelength. The mean index rises by 0.3187 from 656 to 486 nm, for an Abbe number of 5.5, which doesn't count, since the crystal absorbs at or near those wavelengths.", "Sunlight (AM1.5G) offers 31.1 mA/cm² above the band gap of 1.44 eV, of which a film 500 nm thick on a mirror, with no reflection at its front, absorbs 23.5. With only the radiative loss of a perfect absorber with that gap, a film's efficiency would be 24.7%."]}, "run_times": {"this_property": ["HSE06 single point with band energies (12 atoms, 36 k-points, bands at 7 k-points): 36 s on 32 vCPUs (Intel Xeon).", "r²SCAN+rVV10 single point with independent-particle optics (12 atoms, 72 k-points, 36-point k-mesh for the optics, 174 bands, k·p interpolation between the k-points): 28 s on 16 vCPUs (AMD EPYC).", "r²SCAN+rVV10 single point with independent-particle optics (12 atoms, 72 k-points, 1 k-point for the optics, 33 empty bands): 25 s on 16 vCPUs (AMD EPYC).", "Together these used 33 vCPU-minutes."]}}